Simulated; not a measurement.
{"formula": "Li4GeO4", "space_group": "Cmcm", "property": "phonon spectrum", "method": {"name": "harmonic phonons by finite displacements in r²SCAN", "program": "The DFT code for the forces and phonopy 4.13 for the interpolation, with our own scripts for the force constants and sums", "known_error": "In our tests of r²SCAN on insulators without moments, the highest optical frequency at Γ, without any longitudinal shift, was typically 1.3% from the measured one (91 crystals) and the entropy at 298 K 1.2% (62), with nine in ten within about 6 and 4%, but one soft polar mode was 30% too low."}, "notes": ["The force constants are from frozen waves at 6 distinct wavevectors, on a superlattice that is at least 10 Å across.", "The LO–TO splitting is from Born charges and ε∞ found by perturbation theory with r²SCAN.", "The optical frequencies at Γ are without the shift of the longitudinal modes.", "The sums over the modes are given whether or not the crystal survives to each temperature, and leave out anharmonicity and thermal expansion.", "An instability between the calculated wavevectors could be missed, as could a weak one to a uniform strain.", "The Debye temperature is that of a Debye spectrum with the same mean frequency, and can lie far from the usual one, which rests on the sound waves.", "The dispersion's lines are in the reciprocal axes of the conventional cell, and run from Γ up to the wave that doubles the primitive cell. A point with * is interpolated, which is least sure for the lowest branches, and can make a real mode imaginary. At ζ = 0 the longitudinal modes have their shift for that direction.", "Wavevectors q are in the reciprocal axes of the conventional cell.", "The remaining notes are on the crystal's structure and ground state.", "The gap in r²SCAN is typically 20 to 30% too narrow, by our tests."], "caution": "The crystal's structure or ground state is in some doubt; see the notes after the results.", "structure": {"cell": {"a": 7.754, "b": 7.307, "c": 6.038}, "sites": [["Li", "8e", 0.1612, 0, 0], ["Li", "8g", 0.1474, 0.2721, 0.25], ["Ge", "4c", 0, 0.6601, 0.25], ["O", "8f", 0, 0.2042, 0.5067], ["O", "8g", 0.1951, 0.5366, 0.25]], "relaxed_in": "r²SCAN", "starting_structure": "a measured one from the Crystallography Open Database"}, "values": {"has_imaginary_modes": false, "highest_frequency_cm-1": 843, "optical_frequencies_at_gamma_cm-1": [112, 137, 177, 188, 206, 260, 261, 274, 285, 287, 299, 301, 308, 320, 326, 346, 355, 368, 369, 379, 390, 393, 399, 407, 432, 446, 448, 453, 468, 477, 496, 497, 500, 503, 503, 507, 547, 562, 568, 575, 577, 586, 604, 689, 691, 714, 727, 728, 744, 759, 764], "highest_longitudinal_frequency_at_gamma_cm-1": 843, "frequencies_at_zone_boundary_cm-1": {"q = (1/2, 1/2, 0)": [100, 109, 119, 136, 149, 181, 182, 210, 234, 239, 242, 274, 279, 309, 310, 310, 311, 321, 336, 349, 350, 368, 378, 390, 394, 400, 424, 431, 434, 441, 445, 470, 486, 489, 501, 516, 530, 540, 541, 545, 555, 569, 581, 588, 605, 634, 689, 710, 710, 711, 731, 759, 786, 818], "q = (0, 0, 1/2)": [109, 109, 116, 116, 168, 168, 188, 188, 270, 270, 271, 271, 288, 288, 314, 314, 324, 324, 345, 345, 346, 346, 400, 400, 407, 407, 446, 446, 446, 446, 465, 465, 470, 470, 485, 485, 509, 509, 536, 536, 571, 571, 580, 580, 608, 608, 691, 691, 735, 735, 754, 754, 793, 793], "q = (1, 0, 0)": [131, 136, 148, 154, 168, 179, 191, 197, 204, 215, 244, 268, 280, 285, 294, 304, 306, 313, 344, 346, 353, 363, 368, 383, 391, 406, 407, 409, 431, 463, 466, 472, 479, 487, 502, 520, 534, 536, 539, 546, 557, 571, 592, 594, 603, 630, 689, 705, 712, 735, 762, 771, 779, 807], "q = (1/2, 1/2, 1/2)": [138, 138, 147, 147, 187, 187, 211, 211, 218, 218, 238, 238, 295, 295, 306, 306, 336, 336, 356, 356, 377, 377, 378, 378, 396, 396, 417, 417, 427, 427, 445, 445, 482, 482, 496, 496, 523, 523, 557, 557, 569, 569, 588, 588, 605, 605, 697, 697, 718, 718, 767, 767, 793, 793], "q = (1, 0, 1/2)": [146, 146, 146, 146, 176, 176, 182, 182, 249, 249, 263, 263, 293, 293, 315, 315, 328, 328, 335, 335, 347, 347, 389, 389, 402, 402, 404, 404, 424, 424, 431, 431, 476, 476, 517, 517, 533, 533, 559, 559, 578, 578, 581, 581, 604, 604, 697, 697, 747, 747, 757, 757, 792, 792]}, "dispersion_cm-1": {"(ζ, 0, 0)": {"ζ = 0": [0, 0, 0, 112, 137, 177, 188, 206, 260, 273, 274, 285, 287, 299, 301, 308, 320, 326, 355, 367, 369, 369, 379, 390, 393, 399, 407, 432, 448, 453, 468, 477, 479, 496, 497, 503, 503, 507, 547, 562, 568, 575, 577, 586, 592, 604, 689, 691, 714, 727, 728, 759, 764, 843], "ζ = 1/2*": [85, 91, 140, 145, 164, 176, 203, 206, 226, 232, 240, 286, 287, 289, 294, 308, 313, 327, 332, 348, 355, 361, 380, 387, 397, 409, 415, 425, 425, 434, 464, 476, 483, 490, 499, 518, 526, 533, 542, 561, 563, 575, 580, 592, 596, 618, 689, 712, 713, 716, 735, 768, 770, 829], "ζ = 1": [131, 136, 148, 154, 168, 179, 191, 197, 204, 215, 244, 268, 280, 285, 294, 304, 306, 313, 344, 346, 353, 363, 368, 383, 391, 406, 407, 409, 431, 463, 466, 472, 479, 487, 502, 520, 534, 536, 539, 546, 557, 571, 592, 594, 603, 630, 689, 705, 712, 735, 762, 771, 779, 807]}, "(0, ζ, 0)": {"ζ = 0": [0, 0, 0, 112, 137, 177, 188, 206, 260, 261, 274, 285, 287, 299, 301, 308, 320, 327, 346, 368, 369, 369, 379, 390, 393, 399, 407, 445, 448, 453, 464, 477, 496, 497, 500, 503, 503, 507, 547, 549, 562, 575, 576, 577, 586, 623, 689, 691, 714, 728, 744, 759, 763, 819], "ζ = 1/2*": [90, 91, 134, 141, 150, 151, 187, 190, 216, 250, 259, 274, 275, 289, 290, 314, 332, 332, 336, 361, 364, 374, 377, 387, 402, 407, 412, 419, 439, 440, 442, 465, 485, 493, 496, 521, 527, 539, 541, 554, 559, 566, 581, 587, 593, 621, 690, 698, 712, 731, 752, 758, 783, 805], "ζ = 1": [131, 136, 148, 154, 168, 179, 191, 197, 204, 215, 244, 268, 280, 285, 294, 304, 306, 313, 344, 346, 353, 363, 368, 383, 391, 406, 407, 409, 431, 463, 466, 472, 479, 487, 502, 520, 534, 536, 539, 546, 557, 571, 592, 594, 603, 630, 689, 705, 712, 735, 762, 771, 779, 807]}, "(0, 0, ζ)": {"ζ = 0": [0, 0, 0, 112, 137, 177, 188, 206, 260, 261, 274, 285, 287, 299, 301, 309, 320, 326, 346, 355, 369, 369, 379, 390, 399, 407, 432, 445, 445, 448, 453, 468, 496, 497, 500, 502, 503, 503, 507, 547, 568, 575, 577, 586, 604, 605, 691, 714, 727, 728, 744, 759, 764, 815], "ζ = 1/4*": [55, 59, 99, 134, 161, 162, 165, 218, 261, 264, 272, 287, 291, 300, 301, 301, 317, 326, 326, 355, 359, 372, 398, 399, 402, 402, 430, 441, 446, 449, 461, 468, 480, 484, 485, 498, 502, 512, 528, 545, 561, 570, 584, 587, 603, 607, 690, 699, 730, 741, 745, 758, 772, 810], "ζ = 1/2": [109, 109, 116, 116, 168, 168, 188, 188, 270, 270, 271, 271, 288, 288, 314, 314, 324, 324, 345, 345, 346, 346, 400, 400, 407, 407, 446, 446, 446, 446, 465, 465, 470, 470, 485, 485, 509, 509, 536, 536, 571, 571, 580, 580, 608, 608, 691, 691, 735, 735, 754, 754, 793, 793]}}, "density_of_states": {"bin_width_cm-1": 50, "percent_of_modes": [0, 1, 5, 7, 5, 8, 10, 9, 11, 8, 8, 11, 2, 3, 6, 5, 1]}, "mean_frequency_cm-1": 431, "mean_frequency_by_element_cm-1": {"Li": 445, "Ge": 297, "O": 450}, "debye_temperature_of_the_mean_frequency_K": 826, "widest_gap_cm-1": 53, "branch_groups": [{"branches": 46, "range_cm-1": [0, 634], "kinetic_energy_percent": {"Li": 51, "O": 38, "Ge": 11}}, {"branches": 8, "range_cm-1": [687, 843], "kinetic_energy_percent": {"O": 82, "Ge": 13}}], "zero_point_energy_meV_per_atom": 80.1, "vibrational_free_energy_meV_per_atom": {"50 K": 80, "100 K": 79, "200 K": 74, "298 K": 63, "600 K": -5, "1000 K": -149}, "vibrational_entropy_J_per_K_mol_atoms": {"50 K": 0.4, "100 K": 2.2, "200 K": 8.0, "298 K": 14.0, "600 K": 28.3, "1000 K": 40.2}, "isochoric_heat_capacity_J_per_K_mol_atoms": {"50 K": 1.1, "100 K": 4.8, "200 K": 12.6, "298 K": 17.4, "600 K": 22.6, "1000 K": 24.0}, "isochoric_specific_heat_at_298_K_J_per_g_K": 0.952, "mean_on_site_force_constant_N_per_m": {"Li": 88, "Ge": 591, "O": 233}, "rms_displacement_along_one_axis_at_298_K_Å": {"Li": 0.101, "Ge": 0.064, "O": 0.082}, "rms_displacement_along_one_axis_at_0_K_Å": {"Li": 0.079, "Ge": 0.035, "O": 0.056}, "rms_displacement_by_axis_at_298_K_Å": {"Li": {"a": 0.101, "b": 0.1, "c": 0.103}, "Ge": {"a": 0.062, "b": 0.066, "c": 0.064}, "O": {"a": 0.083, "b": 0.084, "c": 0.079}}}, "measured": ["Measured: highest zone-centre phonon 762.1 cm⁻¹ (powder, Raman at room temperature).", "Measured: highest zone-centre phonon 763 cm⁻¹ (powder, Raman at room temperature)."], "ground_state": {"method": "r²SCAN", "program": "dft", "energy_above_hull_meV_per_atom": 0, "magnetic_order": "none"}, "notes_on_the_results": {"notes": ["The zone's boundary is listed only where a wave doubles the cell. The softest mode there has 53% of its kinetic energy on Ge, 36% on O and 11% on Li, and moves the atoms mostly along c.", "The remaining notes are on the crystal's structure and ground state.", "Learned potentials relaxed some other structures of this formula and put them higher, and DFT didn't calculate them, so one may still be lower."]}, "run_times": {"this_property": ["r²SCAN single point, 19 runs (18 atoms, 64 k-points): 11 to 16 s each on 4 vCPUs (AMD EPYC), summing to 4.5 min.", "r²SCAN single point, 55 runs (36 atoms, 32 k-points): 5 to 13 s each on 16 vCPUs (AMD EPYC), summing to 7.8 min.", "r²SCAN DFPT permittivity and Born charges with their ground state (18 atoms, 60 k-points, further k-points of its own for the field's response): 8 s on 16 vCPUs (AMD EPYC).", "phonopy, phonon spectrum and thermal properties from given force constants (18 atoms): 5 s on 4 vCPUs (AMD EPYC).", "phonopy, phonon density of states from given force constants (18 atoms): 3 s on 4 vCPUs (AMD EPYC).", "phonopy, phonon dispersion from given force constants (18 atoms): 2 s on 4 vCPUs (AMD EPYC).", "Together these used 2.4 vCPU-hours."]}}